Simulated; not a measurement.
{"formula": "Mn5FeGe3", "space_group": "P6_3/mcm", "property": "Raman spectrum", "method": {"name": "harmonic modes at Γ, from force constants by displacements in r²SCAN", "program": "The DFT code, with our own scripts for the modes and their symmetries", "known_error": "In our tests on 8 metals, half of 23 measured Raman lines were met within 2.1%, but three were 13 to 15% off."}, "notes": ["Only a few kinds of bond are examined in naming a mode's motion, so it may also stretch others.", "The lines' areas aren't calculated.", "The magnetic order has less symmetry than the atoms, and the modes are averaged over its domains, so any splitting that it causes is left out.", "Scattering by magnons is left out.", "The k-points can move a metal's low modes far: in our tests a denser mesh raised one by half in one metal, and made a large imaginary one real in another.", "The remaining notes are on the crystal's structure and ground state.", "r²SCAN puts the magnetic metals Cr, Fe and Co too low in energy beside many of their compounds, so one that has been made can seem unstable, most of all where that element is among its competing phases.", "r²SCAN can give a metal moments that are too large, or that the real one lacks, and can choose the wrong order.", "r²SCAN's large moments on Mn made several metals' volumes over 5% too large in our tests."], "caution": "Some of these results are doubtful; see the notes after them.", "structure": {"cell": {"a": 7.381, "c": 5.276}, "sites": [["Mn", "4d", "1/3", "2/3", 0], ["Mn", "6g", 0.3006, 0, 0.25], ["Fe", "2b", 0, 0, 0], ["Ge", "6g", 0.642, 0, 0.25]], "relaxed_in": "r²SCAN", "starting_structure": "a calculated one from the Alexandria database"}, "values": {"lines_allowed_by_symmetry": 10, "strongest_line_cm-1": null, "strongest_line_percent_of_area": null, "strongest_line_efficiency_1e-9_per_cm_per_sr": null, "total_efficiency_1e-9_per_cm_per_sr": null, "lines": [{"frequency_cm-1": 88, "symmetry": "E1g", "kinetic_energy_and_motion": "Ge 61%, Mn 39%"}, {"frequency_cm-1": 101, "symmetry": "A1g", "kinetic_energy_and_motion": "Ge 54%, Mn 46%"}, {"frequency_cm-1": 103, "symmetry": "E2g", "kinetic_energy_and_motion": "Ge 55%, Mn 45%"}, {"frequency_cm-1": 143, "symmetry": "E2g", "kinetic_energy_and_motion": "Mn 77%, Ge 23%"}, {"frequency_cm-1": 145, "symmetry": "E1g", "kinetic_energy_and_motion": "Mn 99%"}, {"frequency_cm-1": 202, "symmetry": "E1g", "kinetic_energy_and_motion": "Mn 62%, Ge 38%; stretches Mn–Ge"}, {"frequency_cm-1": 204, "symmetry": "E2g", "kinetic_energy_and_motion": "Ge 77%, Mn 23%; stretches Mn–Ge"}, {"frequency_cm-1": 226, "symmetry": "E2g", "kinetic_energy_and_motion": "Mn 98%"}, {"frequency_cm-1": 261, "symmetry": "A1g", "kinetic_energy_and_motion": "Mn 54%, Ge 46%; stretches Mn–Ge"}, {"frequency_cm-1": 266, "symmetry": "E2g", "kinetic_energy_and_motion": "Mn 57%, Ge 43%; stretches Mn–Ge"}], "optical_modes_by_where_symmetry_allows_them": {"Raman": "2A1g + 3E1g + 5E2g", "infrared": "3A2u + 5E1u", "neither Raman nor infrared": "3A2g + B1g + 4B1u + 2B2g + 2B2u + 4E2u"}}, "ground_state": {"method": "r²SCAN", "program": "dft", "energy_above_hull_meV_per_atom": 69, "magnetic_order": "antiferromagnetic", "kind_of_order_is_decided_in_this_method": false}, "notes_on_the_results": {"notes": ["In r²SCAN the crystal has no gap, so any laser would be in resonance.", "Its harmonic spectrum, by frozen waves, has a mode of 40i cm⁻¹ at M, so the crystal may distort at 0 K, and all of this is for the undistorted structure. r²SCAN can invent an imaginary mode in a magnetic metal: in our test it gave a stable ferromagnet (hcp Co) a large one, in two programs.", "The remaining notes are on the crystal's structure and ground state.", "The magnetic order is undecided, since the lowest states are too close to rank with confidence.", "In its magnetic order, a distortion strains the crystal by up to 0.5% and shifts atoms by up to 0.04 Å, which is averaged out in the structure that is given."]}, "run_times": {"this_property": ["r²SCAN finite-difference Γ-point phonons with their ground state (36 atoms, 180 k-points, spin-polarised): 8.1 h on 16 vCPUs (Intel Xeon)."]}}